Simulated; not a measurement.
{"formula": "NiFeTa4O12", "space_group": "Cmmm", "property": "electric field gradients and quadrupole couplings", "method": {"name": "r²SCAN+U (U = 2.4 eV on Ni and 2.5 eV on Fe)", "program": "our DFT code", "known_error": "In our tests on 74 crystals, none a known magnet or with a U, 83 quadrupole couplings lay typically 10% from the measured ones, but small ones can be far off, and in four salts with nearly degenerate d orbitals Fe's Mössbauer splittings were mostly 1.6 to 3 times too large."}, "notes": ["The gradients are for atoms at rest. Vzz is the tensor's principal value of largest size. A coupling is the size of eQVzz/h, for the isotope's tabulated quadrupole moment Q (Stone, IAEA, INDC(NDS)-0833, 2021). A site's number counts its element's sites in the structure's order.", "Spin–orbit coupling is left out, which can move the gradients at and beside Ta. In our tests it moved some heavy elements' by next to nothing, and Bi's in Bi₂Se₃ by over half.", "The gradient at Ni is less sure than the known error says. In our repeats of gradients over 0.3 × 10²¹ V/m² that passed our other checks, our DFT code's and VASP's sizes differed by over a quarter at 17 of 48 sites of Ni and 12 of 44 of Ir, against 4% of all others.", "The gradients are those of the magnetic state, whose order, uneven filling of the orbitals or slight distortion can give a site a gradient or an asymmetry that the structure's symmetry forbids. Where it makes a site's atoms differ, the largest is given. An NQR line leaves out the hyperfine field of that order, which would split it.", "The remaining notes are on the crystal's structure and ground state.", "In our tests on oxides, the gap in r²SCAN with a U missed measured ones by 0.5 eV on average, and was about as often too wide as too narrow.", "r²SCAN+U can choose the wrong magnetic order, or give one to a crystal that really has none."], "caution": "Some of these results are doubtful; see the notes after them.", "structure": {"cell": {"a": 6.704, "b": 6.733, "c": 9.158}, "sites": [["Ni", "2a", 0, 0, 0], ["Fe", "2c", 0.5, 0, 0.5], ["Ta", "4k", 0, 0, 0.3296], ["Ta", "4l", 0, 0.5, 0.1676], ["O", "4h", 0.189, 0, 0.5], ["O", "4i", 0, 0.3107, 0], ["O", "8n", 0, 0.2935, 0.32], ["O", "8o", 0.2033, 0, 0.1745]], "relaxed_in": "r²SCAN+U (U = 2.4 eV on Ni and 2.5 eV on Fe)", "starting_structure": "a guess, made by putting other elements into another crystal's structure, and relaxing or resizing it with learned potentials"}, "values": {"sites": {"Ni": {"Vzz_1e21_V_per_m2": 0.9, "asymmetry": 0.05, "isotope": "61Ni", "quadrupole_coupling_size_MHz": 3.52, "highest_NQR_line_MHz": 1.76}, "Fe": {"Vzz_1e21_V_per_m2": 17.2, "asymmetry": 0.28}, "Ta1": {"Vzz_1e21_V_per_m2": 12.1, "asymmetry": 0.04, "isotope": "181Ta", "quadrupole_coupling_size_MHz": 928, "highest_NQR_line_MHz": 199}, "Ta2": {"Vzz_1e21_V_per_m2": -5.57, "asymmetry": 0.42, "isotope": "181Ta", "quadrupole_coupling_size_MHz": 427, "highest_NQR_line_MHz": 89.8}, "O1": {"Vzz_1e21_V_per_m2": 2.46, "asymmetry": 0.87, "Vzz_axis": "along a (towards a neighbouring Fe)", "isotope": "17O", "quadrupole_coupling_size_MHz": 1.52, "highest_NQR_line_MHz": 0.412}, "O2": {"Vzz_1e21_V_per_m2": 3.31, "asymmetry": 0.33, "Vzz_axis": "along b (towards a neighbouring Ni)", "isotope": "17O", "quadrupole_coupling_size_MHz": 2.05, "highest_NQR_line_MHz": 0.603}, "O3": {"Vzz_1e21_V_per_m2": -2.62, "asymmetry": 0.79, "Vzz_axis": "along a", "isotope": "17O", "quadrupole_coupling_size_MHz": 1.62, "highest_NQR_line_MHz": 0.445}, "O4": {"Vzz_1e21_V_per_m2": -3.78, "asymmetry": 0.77, "Vzz_axis": "along b", "isotope": "17O", "quadrupole_coupling_size_MHz": 2.34, "highest_NQR_line_MHz": 0.643}}}, "ground_state": {"method": "r²SCAN+U", "program": "our DFT code", "energy_above_hull_meV_per_atom": 1, "magnetic_order": "antiferromagnetic"}, "notes_on_the_results": {"notes": ["By Löwdin's projections, O2's p orbital along the axis of Vzz holds 1.64 electrons, and the two across it 1.68 each on average; O3's p orbital along the axis of Vzz holds 1.71 electrons, and the two across it 1.66 each on average; O4's p orbital along the axis of Vzz holds 1.72 electrons, and the two across it 1.65 each on average. These counts move charge from anions to cations, so they compare only between sites with like neighbours, and to about 0.03 electron. In our tests an imbalance of under 0.2 electron followed the gradient poorly.", "Where the asymmetry is near 1, Vzz's sign and axis say little.", "The remaining notes are on the crystal's structure and ground state.", "The electrons with a U may settle in several states, and this is the lowest that a search found in this cell."]}, "run_times": {"this_property": ["Our DFT code, r²SCAN+U single point with electric field gradients (36 atoms, 96 k-points, spin-polarised): 44 s on 16 vCPUs (AMD EPYC).", "Our DFT code, r²SCAN+U single point (36 atoms, 96 k-points, spin-polarised): 81 s on 16 vCPUs (AMD EPYC).", "Together these used 33 vCPU-minutes."]}}